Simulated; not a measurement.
{"film": "amorphous In–Ga–Zn oxide (In:Ga:Zn = 3:1:1)", "defect": "an added O₂ molecule", "series": "O₂ molecules in amorphous In–Ga–Zn oxide (In:Ga:Zn = 3:1:1), from site to site", "method": "Plane-wave PAW DFT in our DFT code, at the one k-point (¼, ¼, ¼) and at the film's own fixed lattice. r²SCAN found the structures, with the middle of a smooth cutoff at 330 eV in the searches and then at 540 eV. HSE06, DD-PBE0 and HISS are single points at those structures, at 510 eV. DD-PBE0 has 1/ε∞ = 0.26 of exact exchange, by the film's calculated ε∞, and HISS is a double range-separated hybrid. An even number of electrons was relaxed without spin, and then tested for a lower magnetic state in r²SCAN, but not in the hybrids. \"HSE06, relaxed\" is no single point, but has each structure converged again in HSE06. At each charge DFT relaxed starting structures about the site. Where a first round of those gave a form of the wanted sort, with an even number of electrons, a learned potential proposed more. The lowest form of that sort was taken, which needn't be the lowest in the cell. Where hops were searched, it then settled, step by step, into any lower minimum that it reaches with its charge kept, either over less than 0.2 eV or, if that minimum is no hop away, by a way no higher than its lowest hop. The film wasn't annealed about it. The two added O stay bonded: as a molecule at 0, a superoxide at −1 and a peroxide at −2. Unlike other even forms, the molecule was relaxed with spin, as a triplet, and has to keep at least 1.4 of its spin of 2 on its own atoms. Two separate added O may lie lower, and so may the charge −4, as two oxide ions. The first starts lay within about 3.5 Å of the chosen O, and were followed wherever they relaxed to. No dispersion correction was added, which would lower a molecule's energy in the film. Its turning and rattling are treated as harmonic vibrations, which is crude in a wide void. A formation energy has the Fermi level at the same method's conduction edge, counts O from ½O₂ at rest, and has Kumagai and Oba's correction for a charge's images. A level (q/q′) is the Fermi level at which those charges' lowest forms tie. Unless they say otherwise, levels are counted from the same method's conduction edge in the perfect cell, with its atoms at rest, so a positive one is in the band. The valence edge is that cell's highest filled level, and a level under it means that the holes would rather be in the band. Two charges' forms may lie at different places, and what is calculated from both then includes the energy of that move. The edges are from a 2×2×2 mesh through Γ. Electrons that spread over more than a quarter of the atoms are the band's, and give no value. Atoms' charges and spins, lengths and harmonic wavenumbers are r²SCAN's, the last with all but the defect's own atoms held. A free energy adds the ideal gases, those atoms' modes and an O₂'s spin states, less the chosen O's three modes for each O of the film that those atoms include or replace, and no other change in the film's vibrations or edges. To see whether the glass itself had relaxed, each of r²SCAN's forms was undone and relaxed, which can miss a gain. A form one hop away wasn't, and may include one. It's the end of a hop that was recorded, and others may end lower. In, Ga and Zn count as bonded to O, F or N within 2.65, 2.35 and 2.5 Å, and to Cl within 0.35 more. Two anions are bonded within 2.1 Å, or 2.3 with Cl. A metal's count of O leaves out an added O₂. Its bond to O is broken or made if it passes that length by 0.15 Å on both sides. Coordinates are in Å from the middle of the defect's anions, or from the O that has most of a lone hole, as are a form's distances to the chosen site and to other forms. The film's change leaves out any atom that is added or taken out, with its bonds.", "film's_making": "The film is modelled by 8 cubic, periodic and stoichiometric cells of 168 atoms, with no surface and no hydrogen of their own. A learned potential cooled each from a melt, at 10 K/ps from 1,900 to 700 K, at no pressure. r²SCAN relaxed the cells to zero pressure, though a cube keeps a shear stress of about 1 GPa, and aged them: it put a vacancy (neutral, and +2) or a proton at each O, or a hydride beside each metal atom, relaxed, undid that and relaxed again, and kept any form that was over 0.04 eV lower with no O–O or metal–metal bond. A wider search can still find lower ones. A sputtered or ALD film isn't made so, and its structure may differ.", "known_errors": "At 30 sites of ten such defects in three compositions, r²SCAN's search was repeated with up to twice the starts and other random shakes. Of their 55 forms, 51 kept their energy within 0.05 eV. The other four differed by 0.3 to 0.5 eV (20 to 35% of r²SCAN's mean gap), two each way, so a search can miss a lower form. In cells four times as large, relaxed again in r²SCAN at the lower cutoff and with no new search, 55 formation energies moved by 0.13 eV, and 39 levels by 0.12 (root mean squares; both about 9% of that gap). Those of charged added O, of two holes and of two trapped electrons moved by up to 0.5. At the same structures, 16 r²SCAN levels differed in VASP by 0.04 eV, and 47 formation energies by 0.08 (root mean squares; 3 and 6% of that gap). From each method's conduction edge, 27 two-electron levels of added O, and of N, F or Cl in an O's place, lay on average 0.60 eV higher in r²SCAN than in the RPA with G₀W₀'s edge, and 0.42 higher in HSE06 (20 and 14% of G₀W₀'s gap). DD-PBE0's and HISS's differed from the RPA's by 2 and 4% of it (root mean squares).", "lab_check": "No energy or level of this defect in an amorphous film was compared with a measurement, so those and their trends with composition are unchecked. We found no sound measured energy of a peroxide of In, Ga or Zn. In crystals, the enthalpies of making Li₂O₂, SrO₂ and BaO₂ from their metals' oxides and O₂ were compared with measured ones, at 298 K and with r²SCAN's harmonic modes. HSE06's were too high by 0.29 eV for each added O (a root mean square; 49% of their size), which misses our bar of 0.2 eV, DD-PBE0's by 49%, HISS's by 41% and r²SCAN's by 27%. HSE06's changes between metals were off by 17% of the measured changes, within our bar of 50%. HSE06's gap of amorphous InGaZnO₄ is 21% under measured ones, and DD-PBE0's and HISS's are 8 to 9% over.", "cell": {"atoms": "In42 Ga14 Zn14 O98", "side_Å": 12.91, "film's_density_g/cm³": 6.27}, "site": "cell 7, site 97, an O that was chosen beside its cell's widest void", "cell's_gap_eV": {"r²SCAN": 1.14, "HSE06": 2.19, "DD-PBE0": 2.97, "HISS": 3.07, "HSE06, relaxed": 2.24}, "calculated_static_permittivity_in_the_correction": 13.9, "charges": [{"charge": "0", "starting_structures": "28, of which 4 shared their charge with a band, or had another spin on the molecule", "it_is": "a triplet O₂ molecule", "bonds": ["O–O at 1.215 Å"], "its_anions": [{"atom": "O", "its_metals_(and_how_many_O_each_has)": "In at 2.59 Å (6 O)", "Bader_charge_e": -0.11, "spin": 0.85}, {"atom": "O", "its_metals_(and_how_many_O_each_has)": "none", "Bader_charge_e": -0.06, "spin": 0.9}], "from_the_chosen_site_Å": 2.31, "film's_change": {"furthest_move": "O by 0.19 Å"}, "atoms_within_3.5_Å_xyz": "O -0.34 -0.11 -0.49; O 0.34 0.11 0.49; O -2.21 -0.26 1.11; O 1.59 1.91 -1.07; Zn -1.65 1.51 1.65; O 2.03 -1.52 -1.17; In -0.37 2.05 -1.92; O -0.84 2.77 0.30; O -0.16 -2.90 -0.39; In 0.38 -1.98 -2.26; O 1.99 -1.43 1.82; O 0.49 0.14 -3.08; In -1.91 -2.44 0.69; In 2.81 0.26 -1.68; O 1.84 1.97 1.99; In 0.54 -0.93 3.20; O -0.52 0.92 3.33", "its_own_atoms'_wavenumbers_cm⁻¹": [1487, 244, 222, 200, 190, 102], "formation_energy_eV": {"r²SCAN": 0.72, "HSE06": 1.24, "DD-PBE0": 1.22, "HISS": 1.18, "HSE06, relaxed": 1.23}, "to_add_for_a_free_energy_eV": {"against": "0.2 bar of O₂", "100 °C": 0.66, "250 °C": 0.91}}, {"charge": "−1", "starting_structures": "14, of which 1 shared their charge with a band, or had another spin on the molecule", "it_is": "a superoxide ion", "bonds": ["O–O at 1.328 Å"], "its_anions": [{"atom": "O", "its_metals_(and_how_many_O_each_has)": "In at 2.33 Å (5 O), In at 2.58 Å (5 O)", "Bader_charge_e": -0.39, "spin": 0.46}, {"atom": "O", "its_metals_(and_how_many_O_each_has)": "In at 2.37 Å (4 O), In at 2.47 Å (6 O)", "Bader_charge_e": -0.4, "spin": 0.45}], "from_the_chosen_site_Å": 1.87, "film's_change": {"furthest_move": "In by 1.44 Å", "move_over_0.5_Å": "1 In, 2 O, 1 Ga and 2 Zn", "bonds_broken": "4 In–O, 1 Ga–O and 1 Zn–O", "bonds_made": "2 In–O, 2 Ga–O and 1 Zn–O"}, "atoms_within_3.5_Å_xyz": "O -0.46 -0.40 -0.26; O 0.46 0.40 0.26; O -1.35 0.50 2.10; In 0.64 -0.21 2.55; In 1.24 -1.61 -1.77; In 0.59 2.26 -1.37; In -1.18 -2.31 0.85; O 0.78 -2.72 0.05; O -1.24 1.60 -2.13; O 1.34 0.48 -2.61; O 2.80 -1.09 -0.59; O 0.11 3.22 0.81; O -0.45 -1.60 -2.89; Zn -0.88 2.34 2.21; O 2.59 2.24 -0.56", "its_own_atoms'_wavenumbers_cm⁻¹": [1151, 393, 300, 248, 214, 132], "highest_filled_Kohn–Sham_level,_where_it's_over_the_valence_edge_and_lies_at_the_defect,_from_the_conduction_edge_eV": {"r²SCAN": -0.95, "HSE06, relaxed": -1.97}, "formation_energy_eV": {"r²SCAN": 0.44, "HSE06": 0.71, "DD-PBE0": 0.34, "HISS": 0.11, "HSE06, relaxed": 0.65}, "of_which_the_images'_correction_in_r²SCAN_eV": 0.04, "to_add_for_a_free_energy_eV": {"against": "0.2 bar of O₂"}}, {"charge": "−2", "starting_structures": "49", "it_is": "a peroxide ion", "bonds": ["O–O at 1.491 Å"], "its_anions": [{"atom": "O", "its_metals_(and_how_many_O_each_has)": "In at 2.21 Å (5 O), In at 2.30 Å (5 O)", "Bader_charge_e": -0.69}, {"atom": "O", "its_metals_(and_how_many_O_each_has)": "In at 2.17 Å (4 O), In at 2.28 Å (6 O)", "Bader_charge_e": -0.71}], "from_the_chosen_site_Å": 1.95, "film's_change": {"furthest_move": "In by 1.69 Å", "move_over_0.5_Å": "4 In, 3 O, 2 Zn and 1 Ga", "bonds_broken": "6 In–O, 1 Ga–O and 2 Zn–O", "bonds_made": "2 In–O, 2 Ga–O and 2 Zn–O"}, "its_own_atoms'_wavenumbers_cm⁻¹": [863, 485, 381, 321, 239, 194], "highest_filled_Kohn–Sham_level,_where_it's_over_the_valence_edge_and_lies_at_the_defect,_from_the_conduction_edge_eV": {"r²SCAN": -0.29, "HSE06": -1.4, "DD-PBE0": -2.2, "HISS": -2.44, "HSE06, relaxed": -1.28}, "formation_energy_eV": {"r²SCAN": 0.42, "HSE06": 0.55, "DD-PBE0": -0.16, "HISS": -0.51, "HSE06, relaxed": 0.46}, "of_which_the_images'_correction_in_r²SCAN_eV": 0.27, "to_add_for_a_free_energy_eV": {"against": "0.2 bar of O₂"}}], "between_the_charges'_forms_in_r²SCAN_Å": {"0 and −1": 1.1, "0 and −2": 1.2, "−1 and −2": 0.1}, "levels_from_the_conduction_edge_eV": {"(0/−2)": {"r²SCAN": -0.15, "HSE06": -0.34, "DD-PBE0": -0.69, "HISS": -0.84, "HSE06, relaxed": -0.38}, "(0/−1)": {"r²SCAN": -0.28, "HSE06": -0.53, "DD-PBE0": -0.87, "HISS": -1.07, "HSE06, relaxed": -0.58}, "(−1/−2)": {"r²SCAN": -0.02, "HSE06": -0.16, "DD-PBE0": -0.5, "HISS": -0.62, "HSE06, relaxed": -0.19}}, "correlation_energy_U,_the_second_electron's_level_less_the_first's_eV": {"r²SCAN": 0.26, "HSE06": 0.37, "DD-PBE0": 0.37, "HISS": 0.45, "HSE06, relaxed": 0.39}, "stablest_of_these_charges_at_the_conduction_edge,_before_any_hop": {"r²SCAN": "−2", "HSE06": "−2", "DD-PBE0": "−2", "HISS": "−2", "HSE06, relaxed": "−2"}, "those_methods_agree_on_it": true, "notes": ["At charge −1, the film doesn't go back once the defect is undone, but in r²SCAN stays 0.09 eV over where it began.", "At charge −2, in r²SCAN, the highest filled level lies over the conduction edge or within 0.3 eV of it, so in a larger cell the band may take its electrons.", "At charge −2, the film doesn't go back once the defect is undone, but in r²SCAN stays 0.08 eV over where it began."], "note_on_the_runs": "A run of rough relaxations has up to four, with the time of all and the steps of the longest.", "run_times": ["rough r²SCAN relaxations of a search, in our DFT code, 8 runs (168 to 170 atoms): 50 to 4,003 s each on 8 vCPUs (AMD EPYC, Intel Xeon).", "rough r²SCAN relaxations of a search, in our DFT code, 32 runs (168 to 170 atoms): 86 to 3,846 s each on 4 vCPUs (AMD EPYC, Intel Xeon).", "relaxations with a learned potential, and not DFT, 2 runs (170 atoms): 7 to 8 s each on one shared H100.", "r²SCAN relaxation and single point, in our DFT code (170 atoms): 1,629 s on 16 vCPUs (Intel Xeon).", "single points in HSE06, DD-PBE0, HISS, with the search for lower states, in our DFT code, 3 runs (170 atoms): 61 to 335 s each on one H100.", "HSE06 relaxation and single point, in our DFT code, 3 runs (170 atoms): 28 to 78 s each on one H100.", "r²SCAN force constants by finite differences, in our DFT code, 4 runs (168 to 170 atoms): 410 to 1,393 s each on 8 vCPUs (AMD EPYC, Intel Xeon).", "r²SCAN relaxation and single point, in our DFT code, 4 runs (168 to 170 atoms): 204 to 728 s each on 8 vCPUs (AMD EPYC, Intel Xeon).", "the molecule O₂ in each method, in our DFT code (2 atoms): 46 s on one H200.", "r²SCAN relaxation and single point, in our DFT code (168 atoms): 13 s on one H200.", "single points in HSE06, DD-PBE0, HISS, with the search for lower states, in our DFT code (168 atoms): 40 s on one H200.", "HSE06 relaxation and single point, in our DFT code (168 atoms): 31 s on one H200.", "single points in r²SCAN, HSE06, DD-PBE0, HISS, with the search for lower states, in our DFT code (168 atoms): 127 s on one H200.", "single points in HSE06, with the search for lower states, in our DFT code (168 atoms): 43 s on one H200."]}